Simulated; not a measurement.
{"formula": "Cu2InAlTe4", "space_group": "I-42m", "property": "point defect", "of": {"defect": "Te vacancy"}, "method": {"name": "DD-RSH-CAM supercell at one k-point, with the atoms held where r²SCAN+rVV10 left them after a search in PBEsol, and corrected for its size", "program": "VASP 6.6.1, with our DFT code for the band gap and the permittivities, and pydefect 0.10.1 for the correction", "known_error": "Seven anion vacancies' levels were 0.2 eV from measured ones on average."}, "notes": ["Charges from +2 to −2 were calculated, in a supercell of 48 atoms whose images lie 11.4 Å apart. There, at one mean-value k-point, away from Γ, VASP relaxed 13 defect structures with PBEsol, and then, with r²SCAN+rVV10, the best at each charge that the defect held. A relaxation stops, often at its first step in the second functional, once it is predicted to gain under 4 meV more in the first or 8 meV in the second, and that gain is counted. One that runs out of steps may have up to 50 meV left. The size correction (after Kumagai and Oba) uses a static permittivity of 11.5 to 12.0 by axis.", "Only the nearest neighbours are listed, so longer bonds may be left out.", "The remaining notes are on the crystal's structure and ground state.", "r²SCAN+rVV10 puts Cu's and Ag's filled d levels too high, so such a compound's gap is typically 0.6 to 1.1 eV too narrow, and can close.", "With spin–orbit coupling a gap in r²SCAN+rVV10 is usually too narrow, so it needn't be nearer the real one than the gap without."], "values": {"host_band_gap_eV": 1.48, "stable_charges": [2, 0, -2], "further_charges_may_be_stable": true, "transition_levels": [{"charges": "+2/0", "above_valence_band_eV": 0.11, "below_conduction_band_eV": 1.36}, {"charges": "0/-2", "above_valence_band_eV": 1.28, "below_conduction_band_eV": 0.2}]}, "structure": {"cell": {"a": 6.1, "c": 12.197}, "sites": [["Cu", "4d", 0, 0.5, 0.25], ["In", "2a", 0, 0, 0], ["Al", "2b", 0, 0, 0.5], ["Te", "8i", 0.2372, 0.2372, 0.3638]], "relaxed_in": "r²SCAN+rVV10", "starting_structure": "a calculated one from the Alexandria database"}, "ground_state": {"method": "r²SCAN+rVV10", "program": "our DFT code", "energy_above_hull_meV_per_atom": 3, "magnetic_order": "none"}, "notes_on_the_results": {"notes": ["VASP then ran DD-RSH-CAM on five of the defect's structures and on the perfect cell, with the atoms held. Those are the states that were stable in r²SCAN or might become so, and the hybrid hasn't tested any other charge. The valence-band top is the perfect cell's highest level, moved by r²SCAN's step from its k-point to the true top, and the gap of 1.5 eV is DD-RSH-CAM's by our DFT code. These values leave out spin–orbit coupling, which narrows the ground state's gap by 0.16 eV. DD-RSH-CAM's share of exact exchange falls from 100% at short range to 10% at long range, which is the inverse of the crystal's electronic permittivity, and is half way between at 0.4 Å. In our tests DD-RSH-CAM gives Cu₂O its measured gap, but makes those of CuCl, CuBr and CuI 0.5 to 0.8 eV too wide.", "As the Fermi level rises through the gap, the defect's charge goes from +2 to 0, then −2. (+2/0) lies 0.11 eV above the valence-band top and 1.36 eV below the conduction-band bottom. It takes more than one electron at once (negative U), and there the charge +1 lies 0.26 eV higher. (0/−2) lies 1.28 eV above the valence-band top and 0.20 eV below the conduction-band bottom. It takes more than one electron at once, but there the charge −1 lies 0.02 eV higher, so near that a negative U isn't shown.", "Counting from the valence-band top, the study from r²SCAN+rVV10's energies, in HSE06's gap of 1.2 eV, has (0/−2) at 1.07 eV. That puts (0/−2) 0.12 eV below HSE06's conduction-band bottom.", "At a charge of +2, its 2 nearest Cu (at first 2.57 Å away) move about 0.6 Å outwards, its nearest Al (at first 2.64 Å away) moves about 0.7 Å outwards, and its nearest In (at first 2.81 Å away) moves about 0.7 Å outwards. At a charge of 0, its 2 nearest Cu (at first 2.57 Å away) move about 0.6 Å outwards, its nearest Al (at first 2.64 Å away) moves about 0.25 Å inwards, and its nearest In (at first 2.81 Å away) moves about 0.8 Å inwards. At a charge of −2, one Cu atom nearby moves 1.4 Å towards the site, and then has 1 Al at 2.40 Å, 2 Te at 2.70 to 2.85 Å and 1 In at 2.74 Å.", "That near the valence-band top, and at so high a charge, (+2/0) may not lie in the gap at all, given the error of the correction for the cell's size. That near the conduction-band bottom, and at so high a charge, (0/−2) may not lie in the gap at all, given the error of the correction for the cell's size. Not every starting structure settled in the search for a distortion that traps an electron at a charge of +2, so a lower state at a charge of +1 may have been missed."]}, "run_times": {"this_property": ["Our DFT code, r²SCAN DFPT permittivity and Born charges with their ground state (8 atoms, 200 k-points, further k-points of its own for the field's response): 61 s on 16 vCPUs (AMD EPYC).", "Our DFT code, RPA@r²SCAN dielectric matrix at one q-point with its ground state (8 atoms, 4 k-points, 947 empty bands, 150 eV screening cutoff): 28 s on 16 vCPUs (AMD EPYC).", "Our DFT code, DD-RSH-CAM single point (8 atoms, 75 k-points): 55 s on 16 vCPUs (AMD EPYC).", "Our DFT code, DD-RSH-CAM's screened stand-in single point with band energies (8 atoms, 75 k-points, bands at 2 k-points): 86 s on 16 vCPUs (AMD EPYC).", "Our DFT code, r²SCAN single point, 2 runs (8 atoms): 9 s (75 k-points) and 13 s (200 k-points) on 4 vCPUs (AMD EPYC).", "Our DFT code, r²SCAN single point with band energies, 3 runs (8 atoms): from 9 s (5×5×5 k-mesh, bands at 7 k-points) to 28 s (5×5×5 k-mesh, bands at 70 k-points) on 4 vCPUs, summing to 46 s.", "Our DFT code, HSE06 single point with band energies (8 atoms, 75 k-points, bands at 2 k-points): 67 s on 16 vCPUs (AMD EPYC).", "Our DFT code, r²SCAN DFPT Γ-point phonons, permittivity and Born charges with their ground state (8 atoms, 200 k-points, further k-points of its own for the field's response): 75 s on 16 vCPUs (AMD EPYC).", "pydefect, finite-size charge corrections, 21 runs: 2 to 3 s each on 4 vCPUs, summing to 48 s.", "Its runs, timed or not, include those on the perfect crystal, and the semilocal search for the defect's structures."]}}